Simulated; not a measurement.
{"formula": "Ti3CoIr2", "space_group": "P4/mmm", "property": "orbital make-up of the electronic states", "method": {"name": "r²SCAN, with Löwdin's projections of the states", "program": "our DFT code", "known_error": "In our tests on 61 crystals, our DFT code and VASP agreed within 0.05 eV on a centre and 1 point on a share nine times in ten, but another choice of orbitals often changes a share by 10 to 60% of itself, and typically moves a centre by 0.1 eV, or by 0.3 for an early metal's d and 0.7 for a metal's p."}, "notes": ["Our DFT code projects the states on free atoms' orbitals, made orthogonal by Löwdin's method, and our own script averages over energy, so counts and shares are approximate.", "A shell's centre is the mean energy of the middle 80% of its filled states, over all its element's atoms, and its marks are the means around their 10% and 90% points. Its count includes its share of the bonds, so a formally empty shell has one too.", "Energies are from the Fermi level, and states are counted down to −12 eV, or −17 for Ti 3d. A shell may have gaps between its marks, so its centre is a mean and needn't be a level. Weight in a distant band can pull a mark far out, and the centre too.", "Densities of states are of both spins, and are converged to about 5%, except beside narrow peaks and in dips. Those at the Fermi level are averaged over about 0.1 eV, so beside a steep edge they take in its tail.", "The rest of the states lies in shells that aren't named, such as most elements' outer s, or in no orbital, as between the atoms. Most metals' empty p shells aren't projected on, so their neighbours' counts and shares take in part of that weight.", "These states are calculated without spin–orbit coupling, which would split Ir 5d.", "The remaining notes are on the crystal's structure and ground state.", "r²SCAN puts the magnetic metals Cr, Fe and Co too low in energy beside many of their compounds, so one that has been made can seem unstable, most of all where that element is among its competing phases.", "r²SCAN can give a metal moments that are too large, or that the real one lacks, and can choose the wrong order."], "caution": "The crystal's structure or ground state is in some doubt; see the notes after the results.", "values": {"filled_shells": {"Ti 3d": {"electrons_per_atom": 2.9, "centre_eV": -2.73, "lower_mark_eV": -5.2, "upper_mark_eV": -0.4}, "Co 3d": {"electrons_per_atom": 7.8, "centre_eV": -2.73, "lower_mark_eV": -4.2, "upper_mark_eV": -1.5}, "Ir 5d": {"electrons_per_atom": 8.0, "centre_eV": -3.8, "lower_mark_eV": -5.4, "upper_mark_eV": -2.0}}, "states_at_the_fermi_level_per_eV_per_atom": 0.69, "mean_states_per_eV_per_atom_in_ranges_from_the_fermi_level": {"−1.5 to 0 eV": 0.5, "−0.3 to 0 eV": 0.67, "0 to 0.3 eV": 0.76, "0 to 1.5 eV": 1.37}, "shares_at_the_fermi_level_percent": {"Ti 3d": 66, "Ir 5d": 17, "Co 3d": 6, "the rest": 12}, "states_at_the_fermi_level_per_eV_per_atom_of_its_element": {"Ti 3d": 0.9, "Co 3d": 0.23, "Ir 5d": 0.36}}, "structure": {"cell": {"a": 2.97, "c": 9.778}, "sites": [["Ti", "1a", 0, 0, 0], ["Ti", "2g", 0, 0, 0.3457], ["Co", "1d", 0.5, 0.5, 0.5], ["Ir", "2h", 0.5, 0.5, 0.1786]], "relaxed_in": "r²SCAN", "starting_structure": "a calculated one from the Alexandria database"}, "ground_state": {"method": "r²SCAN", "program": "our DFT code", "energy_above_hull_meV_per_atom": 47, "magnetic_order": "ferromagnetic", "kind_of_order_is_decided_in_this_method": false}, "notes_on_the_results": {"notes": ["Within 1.5 eV of the Fermi level the density of states, per eV and atom and averaged over about 0.1 eV, is highest (1.97) at +1.05 eV. Within 1.5 eV of the Fermi level it is lowest (0.29) at −0.95 eV.", "The remaining notes are on the crystal's structure and ground state.", "The magnetic order is undecided, since the lowest states are too close to rank with confidence."]}, "run_times": {"this_property": ["Our DFT code, r²SCAN single point with density of states (6 atoms, 576 k-points, 3,388-point k-mesh for the density of states, spin-polarised): 27 s on 16 vCPUs (AMD EPYC)."]}}